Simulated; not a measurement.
{"formula": "Ba4MnRuO8", "space_group": "Cmmm", "property": "shifts of the vibrations at Γ with pressure", "method": {"name": "harmonic modes at Γ, from force constants by displacements in r²SCAN+U, in cells with 2% less and more volume, with the shape and atoms relaxed, in the same magnetic order", "program": "The DFT code, with our own scripts for the modes and their slopes", "known_error": "We haven't tested a magnet's slopes against measurement, but in 14 insulators without moments, half of 62 measured slopes, all under 10 cm⁻¹ per GPa, were met within 0.4."}, "notes": ["A Grüneisen parameter is −d ln ν/d ln V, and a slope is that times the frequency over the bulk modulus, both at zero pressure and 0 K.", "In our tests, two codes' Grüneisen parameters differed by up to 0.15 for lines above 170 cm⁻¹, and mostly by up to 0.4 for those from 90 to 150, and none under 90 was compared. For a line near 90 cm⁻¹ that pressure softens fast, they were −5.9 and −4.4.", "Polar modes are taken at their transverse frequencies.", "Wavevectors q are in the reciprocal axes of the conventional cell.", "The remaining notes are on the crystal's structure and ground state.", "r²SCAN+U can choose the wrong magnetic order, or give one to a crystal that really has none."], "caution": "Some of these results are doubtful; see the notes after them.", "values": {"highest_mode_slope_cm-1_per_GPa": 7.0, "highest_mode_gruneisen_parameter": 1.08, "least_gruneisen_parameter_of_modes_from_50_cm-1": 0.03, "modes": [{"frequency_cm-1": 95, "symmetry": "B3g", "allowed_in": "Raman", "gruneisen_parameter": 2.1, "slope_cm-1_per_GPa": 1.9, "kinetic_energy_and_motion": "Ba 99%"}, {"frequency_cm-1": 95, "symmetry": "B3u", "allowed_in": "infrared", "gruneisen_parameter": 1.8, "slope_cm-1_per_GPa": 1.6, "kinetic_energy_and_motion": "Ba 92%"}, {"frequency_cm-1": 95, "symmetry": "B1g", "allowed_in": "Raman", "gruneisen_parameter": 2.1, "slope_cm-1_per_GPa": 1.9, "kinetic_energy_and_motion": "Ba 100%"}, {"frequency_cm-1": 106, "symmetry": "B3g", "allowed_in": "Raman", "gruneisen_parameter": 2.0, "slope_cm-1_per_GPa": 2.0, "kinetic_energy_and_motion": "Ba 98%"}, {"frequency_cm-1": 108, "symmetry": "B2u", "allowed_in": "infrared", "gruneisen_parameter": 2.1, "slope_cm-1_per_GPa": 2.1, "kinetic_energy_and_motion": "Ba 99%"}, {"frequency_cm-1": 116, "symmetry": "B1g", "allowed_in": "Raman", "gruneisen_parameter": 2.8, "slope_cm-1_per_GPa": 3.1, "kinetic_energy_and_motion": "Ba 88%"}, {"frequency_cm-1": 118, "symmetry": "B1u", "allowed_in": "infrared", "gruneisen_parameter": 1.9, "slope_cm-1_per_GPa": 2.1, "kinetic_energy_and_motion": "Ba 93%"}, {"frequency_cm-1": 130, "symmetry": "Ag", "allowed_in": "Raman", "gruneisen_parameter": 1.5, "slope_cm-1_per_GPa": 1.9, "kinetic_energy_and_motion": "Ba 100%"}, {"frequency_cm-1": 145, "symmetry": "B3u", "allowed_in": "infrared", "gruneisen_parameter": 2.1, "slope_cm-1_per_GPa": 2.8, "kinetic_energy_and_motion": "Ba 34%, O 27%, Ru 20%"}, {"frequency_cm-1": 145, "symmetry": "B1u", "allowed_in": "infrared", "gruneisen_parameter": 2.1, "slope_cm-1_per_GPa": 2.8, "kinetic_energy_and_motion": "Ba 35%, O 26%, Ru 21%"}, {"frequency_cm-1": 156, "symmetry": "Ag", "allowed_in": "Raman", "gruneisen_parameter": 1.8, "slope_cm-1_per_GPa": 2.6, "kinetic_energy_and_motion": "Ba 100%"}, {"frequency_cm-1": 160, "symmetry": "B3g", "allowed_in": "Raman", "gruneisen_parameter": 1.7, "slope_cm-1_per_GPa": 2.6, "kinetic_energy_and_motion": "O 97%"}, {"frequency_cm-1": 171, "symmetry": "B2u", "allowed_in": "infrared", "gruneisen_parameter": 2.54, "slope_cm-1_per_GPa": 4.1, "kinetic_energy_and_motion": "Ba 34%, Ru 29%, O 27%"}, {"frequency_cm-1": 186, "symmetry": "B2g", "allowed_in": "Raman", "gruneisen_parameter": 1.76, "slope_cm-1_per_GPa": 3.1, "kinetic_energy_and_motion": "O 100%"}, {"frequency_cm-1": 188, "symmetry": "B1g", "allowed_in": "Raman", "gruneisen_parameter": 1.2, "slope_cm-1_per_GPa": 2.1, "kinetic_energy_and_motion": "O 88%"}, {"frequency_cm-1": 197, "symmetry": "B3u", "allowed_in": "infrared", "gruneisen_parameter": 3.19, "slope_cm-1_per_GPa": 5.9, "kinetic_energy_and_motion": "O 45%, Mn 38%"}, {"frequency_cm-1": 201, "symmetry": "B1u", "allowed_in": "infrared", "gruneisen_parameter": 3.15, "slope_cm-1_per_GPa": 6.0, "kinetic_energy_and_motion": "Mn 44%, O 43%"}, {"frequency_cm-1": 239, "symmetry": "B2u", "allowed_in": "infrared", "gruneisen_parameter": 1.05, "slope_cm-1_per_GPa": 2.4, "kinetic_energy_and_motion": "Mn 43%, Ru 29%, O 27%"}, {"frequency_cm-1": 254, "symmetry": "B3g", "allowed_in": "Raman", "gruneisen_parameter": 1.07, "slope_cm-1_per_GPa": 2.6, "kinetic_energy_and_motion": "O 100%"}, {"frequency_cm-1": 254, "symmetry": "B1g", "allowed_in": "Raman", "gruneisen_parameter": 1.06, "slope_cm-1_per_GPa": 2.5, "kinetic_energy_and_motion": "O 100%"}, {"frequency_cm-1": 265, "symmetry": "B3u", "allowed_in": "infrared", "gruneisen_parameter": 0.82, "slope_cm-1_per_GPa": 2.0, "kinetic_energy_and_motion": "O 99%"}, {"frequency_cm-1": 270, "symmetry": "B1u", "allowed_in": "infrared", "gruneisen_parameter": 0.88, "slope_cm-1_per_GPa": 2.2, "kinetic_energy_and_motion": "O 95%"}, {"frequency_cm-1": 274, "symmetry": "B3u", "allowed_in": "infrared", "gruneisen_parameter": 1.58, "slope_cm-1_per_GPa": 4.1, "kinetic_energy_and_motion": "O 67%, Mn 22%"}, {"frequency_cm-1": 277, "symmetry": "B1u", "allowed_in": "infrared", "gruneisen_parameter": 1.39, "slope_cm-1_per_GPa": 3.6, "kinetic_energy_and_motion": "O 71%, Mn 15%"}, {"frequency_cm-1": 290, "symmetry": "Au", "allowed_in": "neither Raman nor infrared", "gruneisen_parameter": 0.22, "slope_cm-1_per_GPa": 0.6, "kinetic_energy_and_motion": "O 100%"}, {"frequency_cm-1": 353, "symmetry": "B3u", "allowed_in": "infrared", "gruneisen_parameter": 0.52, "slope_cm-1_per_GPa": 1.7, "kinetic_energy_and_motion": "O 57%, Ru 32%"}, {"frequency_cm-1": 357, "symmetry": "B1u", "allowed_in": "infrared", "gruneisen_parameter": 0.53, "slope_cm-1_per_GPa": 1.8, "kinetic_energy_and_motion": "O 60%, Ru 29%"}, {"frequency_cm-1": 363, "symmetry": "B3g", "allowed_in": "Raman", "gruneisen_parameter": 0.59, "slope_cm-1_per_GPa": 2.0, "kinetic_energy_and_motion": "O 100%"}, {"frequency_cm-1": 363, "symmetry": "B1g", "allowed_in": "Raman", "gruneisen_parameter": 0.53, "slope_cm-1_per_GPa": 1.8, "kinetic_energy_and_motion": "O 100%"}, {"frequency_cm-1": 386, "symmetry": "B2u", "allowed_in": "infrared", "gruneisen_parameter": 0.03, "slope_cm-1_per_GPa": 0.1, "kinetic_energy_and_motion": "O 70%, Ru 20%"}, {"frequency_cm-1": 402, "symmetry": "Ag", "allowed_in": "Raman", "gruneisen_parameter": 0.79, "slope_cm-1_per_GPa": 3.0, "kinetic_energy_and_motion": "O 100%"}, {"frequency_cm-1": 439, "symmetry": "B2u", "allowed_in": "infrared", "gruneisen_parameter": 1.21, "slope_cm-1_per_GPa": 5.0, "kinetic_energy_and_motion": "O 78%, Mn 20%; stretches Mn–O"}, {"frequency_cm-1": 449, "symmetry": "B2g", "allowed_in": "Raman", "gruneisen_parameter": 2.02, "slope_cm-1_per_GPa": 8.5, "kinetic_energy_and_motion": "O 100%; stretches Ru–O and Mn–O"}, {"frequency_cm-1": 455, "symmetry": "B2u", "allowed_in": "infrared", "gruneisen_parameter": 1.28, "slope_cm-1_per_GPa": 5.5, "kinetic_energy_and_motion": "O 82%; stretches Ru–O"}, {"frequency_cm-1": 460, "symmetry": "Ag", "allowed_in": "Raman", "gruneisen_parameter": 1.27, "slope_cm-1_per_GPa": 5.5, "kinetic_energy_and_motion": "O 100%; stretches Mn–O"}, {"frequency_cm-1": 521, "symmetry": "Ag", "allowed_in": "Raman", "gruneisen_parameter": 1.03, "slope_cm-1_per_GPa": 5.1, "kinetic_energy_and_motion": "O 100%; stretches Ru–O"}, {"frequency_cm-1": 521, "symmetry": "B1u", "allowed_in": "infrared", "gruneisen_parameter": 1.61, "slope_cm-1_per_GPa": 7.9, "kinetic_energy_and_motion": "O 88%; stretches Ru–O"}, {"frequency_cm-1": 522, "symmetry": "B3u", "allowed_in": "infrared", "gruneisen_parameter": 1.61, "slope_cm-1_per_GPa": 7.9, "kinetic_energy_and_motion": "O 88%; stretches Ru–O"}, {"frequency_cm-1": 684, "symmetry": "Ag", "allowed_in": "Raman", "gruneisen_parameter": 1.08, "slope_cm-1_per_GPa": 7.0, "kinetic_energy_and_motion": "O 100%; stretches Ru–O and Mn–O"}], "bulk_modulus_GPa": 106, "percent_change_of_axes_for_1_percent_of_volume": {"a": 0.33, "b": 0.34, "c": 0.33}}, "structure": {"cell": {"a": 5.75, "b": 13.087, "c": 5.748}, "sites": [["Ba", "4i", 0, 0.3557, 0], ["Ba", "4j", 0, 0.1425, 0.5], ["Mn", "2a", 0, 0, 0], ["Ru", "2c", 0.5, 0, 0.5], ["O", "4i", 0, 0.1476, 0], ["O", "4j", 0, 0.3477, 0.5], ["O", "8o", 0.2593, 0, 0.2587]], "relaxed_in": "r²SCAN+U (U = 1.7 eV on Mn)", "starting_structure": "a guess, made by putting other elements into another crystal's structure, and relaxing or resizing it with learned potentials"}, "ground_state": {"method": "r²SCAN+U", "program": "dft", "energy_above_hull_meV_per_atom": 0, "magnetic_order": "antiferromagnetic", "kind_of_order_is_decided_in_this_method": false}, "notes_on_the_results": {"notes": ["Its harmonic spectrum, by frozen waves, has a mode of 117i cm⁻¹ at q = (0, 0, 1/2), so the crystal may distort at 0 K, and all of this is for the undistorted structure.", "The remaining notes are on the crystal's structure and ground state.", "The magnetic order is undecided, since the lowest states are too close to rank with confidence.", "The crystal has moments on Ru, which has no U, and in our tests on such compounds the gap in r²SCAN+U was typically a third of HSE06's.", "The ground state leaves out spin–orbit coupling, which is strong on Ru, and can change or remove the moments, and with them the order and any gap."]}, "run_times": {"this_property": ["r²SCAN+U relaxation in a fixed cell, 6 runs (28 atoms, 100 k-points, spin-polarised): from 25 s (1 step) to 2.2 min (4 steps) on 16 vCPUs, summing to 5.7 min.", "r²SCAN+U finite-difference Γ-point phonons with their ground state, 3 runs (28 atoms, 60 k-points, spin-polarised): 6.3 to 8.2 min each on 16 vCPUs, summing to 22 min.", "Together these used 7.3 vCPU-hours."]}}